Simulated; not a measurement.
{"formula": "ScAs3S6", "space_group": "P2_1/m", "property": "surface energy and band edges", "of": {"face": "(1 0 -1)", "termination": "As, with S at 0.76 Å and S at 1.89 Å beneath it as cut"}, "method": {"name": "r²SCAN+rVV10 on a slab, with HSE06 for the band edges that are marked so", "program": "dft", "known_error": "In our tests on ten faces, ionisation energies were on average 0.4 eV off in HSE06 and 0.8 in r²SCAN, and up to 1.1 and 1.7 too low (MgO), and seven faces' affinities 0.3 and 0.4 eV off on average, and up to 0.9 and 1.2; the surface energy is untested."}, "notes": ["Layers, chains or molecules can stay where the learned potential left them, with forces under the limit, so the outer atoms' moves are unsure.", "The cut isn't flat, but goes round some atoms.", "The cut breaks no bond between nearest neighbours.", "The slab is bare and stoichiometric. A learned potential (PET-OMat) chose its cut and starting positions, from which r²SCAN+rVV10 relaxed it, with its middle held. A reconstruction may have been missed."], "caution": "The crystal's structure or ground state is in some doubt; see the notes after the results.", "structure": {"cell": {"a": 10.921, "b": 3.531, "c": 11.407, "beta": 101.94}, "sites": [["Sc", "2e", 0.1827, 0.25, 0.0266], ["As", "2e", 0.3308, 0.25, 0.426], ["As", "2e", 0.6021, 0.25, 0.1546], ["As", "2e", 0.9607, 0.25, 0.72], ["S", "2e", 0.1191, 0.25, 0.4318], ["S", "2e", 0.2558, 0.25, 0.7905], ["S", "2e", 0.6226, 0.25, 0.4379], ["S", "2e", 0.6296, 0.25, 0.9642], ["S", "2e", 0.7835, 0.25, 0.7922], ["S", "2e", 0.9636, 0.25, 0.1042]], "relaxed_in": "r²SCAN+rVV10", "starting_structure": "a guess, made by putting other elements into a known structure and scaling its cell", "slab": {"atoms": 60, "thickness_A": 26.0, "surface_cell": {"a": 3.53, "b": 14.07, "gamma": 90.0}}}, "values": {"surface_energy_J_per_m2": 0.21, "ionisation_energy_eV": 5.14, "electron_affinity_eV": 4.39, "ionisation_energy_hse06_eV": 5.39, "electron_affinity_hse06_eV": 4.14, "gap_at_face_eV": 0.75, "tensile_surface_stress_averaged_over_directions_N_per_m": 0.6, "outer_atoms_move_out_from_slab_middle_A": {"As": 0.05}}, "ground_state": {"method": "r²SCAN+rVV10", "program": "dft", "energy_above_hull_meV_per_atom": 63, "magnetic_order": "none"}, "notes_on_the_results": {"notes": ["The remaining notes are on the crystal's structure and ground state.", "At its size, the gap in r²SCAN+rVV10 is typically 20 to 40% too narrow, by our tests, and can be under half the real one."]}, "run_times": {"this_property": ["The learned potential PET-OMat, first guess at the structure, which DFT may not use (20 atoms): 10 s on 4 vCPUs (Intel Xeon).", "The learned potential PET-OMat, screening and relaxations of candidate slabs, 3 runs (at most 128 atoms): from 49 s (1 face) to 5.3 min (13 faces) on 16 vCPUs (Intel Xeon), summing to 7.5 min.", "r²SCAN+rVV10 relaxation in a fixed cell, 6 runs (cell with vacuum): from 22 s (20 atoms, 21 k-points, 8 steps) to 65 s (60 atoms, 14 k-points, 9 steps) on 16 vCPUs (AMD EPYC), summing to 4.1 min.", "r²SCAN+rVV10 single point, 11 runs: from 9 s (20 atoms, 64 k-points) to 41 s (60 atoms, 16 k-points, cell with vacuum) on 16 vCPUs (AMD EPYC), summing to 3.7 min.", "r²SCAN+rVV10 single point (20 atoms, 10 k-points, cell with vacuum): 18 s on 4 vCPUs (AMD EPYC).", "r²SCAN+rVV10 single point with band energies, 4 runs: from 8 s (20 atoms, 48 k-points, bands at 1 k-point) to 71 s (60 atoms, 24 k-points, bands at 23 k-points, cell with vacuum) on 16 vCPUs (AMD EPYC), summing to 3.0 min.", "r²SCAN+rVV10 single point with band energies (20 atoms, 32 k-points, bands at 1 k-point): 17 s on 4 vCPUs (AMD EPYC).", "HSE06 single point with band energies (20 atoms, 32 k-points, bands at 3 k-points): 31 s on 32 vCPUs (AMD EPYC).", "HSE06 single point, 3 runs (10 k-points, cell with vacuum): from 30 s (20 atoms) to 1.9 min (40 atoms) on 16 vCPUs (AMD EPYC), summing to 4.3 min.", "Together these used 6.4 vCPU-hours.", "These runs were for 3 cuts of its faces together."]}}